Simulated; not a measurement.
{"formula": "NdPS4", "space_group": "I4_1/acd", "property": "orbital make-up of the electronic states", "method": {"name": "r²SCAN, with Löwdin's projections of the states", "program": "our DFT code", "known_error": "In our tests on 61 crystals, our DFT code and VASP agreed within 0.05 eV on a centre and 1 point on a share nine times in ten, but another choice of orbitals often changes a share by 10 to 60% of itself, and typically moves a centre by 0.1 eV, or by 0.3 for an early metal's d and 0.7 for a metal's p."}, "notes": ["Our DFT code projects the states on free atoms' orbitals, made orthogonal by Löwdin's method, and our own script averages over energy, so counts and shares are approximate.", "A shell's centre is the mean energy of the middle 80% of its filled states, over all its element's atoms, and its marks are the means around their 10% and 90% points. Its count includes its share of the bonds, so a formally empty shell has one too.", "Energies are from the valence-band top, and states are counted down to −17 eV. A shell may have gaps between its marks, so its centre is a mean and needn't be a level. Weight in a distant band can pull a mark far out, and the centre too.", "The shares of the highest filled and the lowest empty state are means over any states that are degenerate with them. Those within 0.3 eV can differ, since a flatter band nearby can outweigh that state.", "The rest of the states lies in shells that aren't named, such as most elements' outer s, or in no orbital, as between the atoms. Most metals' empty p shells aren't projected on, so their neighbours' counts and shares take in part of that weight.", "The d shell of Nd is wide enough to take in part of the neighbours' states, so its weight in the filled states can be too high.", "The remaining notes are on the crystal's structure and ground state.", "Nd is calculated as trivalent, with its 4f electrons held in the core, so their moment and levels are left out. Its PAW file is pslibrary's, regenerated with an added f projector that was set by agreement with VASP.", "The gap in r²SCAN is usually too narrow, but the 4f levels that are left out, above all Pr's and Tb's, can really lie inside a wide gap, and make the real one narrower still."], "caution": "The crystal's structure or ground state is in some doubt; see the notes after the results.", "values": {"filled_shells": {"Nd 5d": {"electrons_per_atom": 1.7, "centre_eV": null, "lower_mark_eV": null, "upper_mark_eV": -0.7}, "P 3p": {"electrons_per_atom": 2.8, "centre_eV": null, "lower_mark_eV": null, "upper_mark_eV": -4.0}, "S 3p": {"electrons_per_atom": 4.6, "centre_eV": -2.11, "lower_mark_eV": -5.4, "upper_mark_eV": -0.4}}, "shares_within_0.3_eV_of_the_valence_band_top_percent": {"S 3p": 94, "Nd 5d": 4, "the rest": 2}, "shares_within_0.3_eV_of_the_conduction_band_bottom_percent": {"Nd 5d": 50, "S 3p": 22, "P 3p": 2, "the rest": 25}, "shares_of_the_highest_filled_state_percent": {"S 3p": 97, "Nd 5d": 1, "the rest": 1}, "shares_of_the_lowest_empty_state_percent": {"Nd 5d": 52, "S 3p": 21, "P 3p": 2, "the rest": 26}}, "structure": {"origin_choice": 2, "cell": {"a": 10.957, "c": 19.442}, "sites": [["Nd", "8a", 0, 0.25, 0.375], ["Nd", "8b", 0, 0.25, 0.125], ["P", "16e", 0.0375, 0, 0.25], ["S", "32g", 0.0669, 0.002, 0.8368], ["S", "32g", 0.0925, 0.1131, 0.0019]], "relaxed_in": "r²SCAN", "starting_structure": "a measured one from the Crystallography Open Database"}, "ground_state": {"method": "r²SCAN", "program": "our DFT code", "energy_above_hull_meV_per_atom": 0, "magnetic_order_without_4f_moments": "none"}, "notes_on_the_results": {"notes": ["Part of Nd 5d lies far down, among the s bands, which pull its lower mark down to −10.7 eV, and can pull its centre too, which comes out at −2.91 eV, so neither is given as a value.", "Part of P 3p lies far down, among the s bands, which pull its lower mark down to −12.6 eV, and can pull its centre too, which comes out at −7.44 eV, so neither is given as a value.", "The remaining notes are on the crystal's structure and ground state.", "Learned potentials relaxed some other structures of this formula and put them higher, and DFT didn't calculate them, so one may still be lower."]}, "run_times": {"this_property": ["Our DFT code, r²SCAN single point with density of states (48 atoms, 3×3×3 k-mesh, 6×6×6 k-mesh for the density of states): 1.7 min on 16 vCPUs (AMD EPYC)."]}}